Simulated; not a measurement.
{"formula": "Co3OF5", "space_group": "Cm", "property": "magnetic ground state among collinear orders", "method": {"name": "r²SCAN+U (U = 2.3 eV on Co)", "program": "dft", "known_error": "On oxides and halides with a U in our tests, it told rightly whether a magnet has a net moment or is an antiferromagnet in 158 of 184, missed measured ordered moments by 0.3 μB on average, and gave an order to 10 of 11 that really have none. Its competing phases and elements may have used any of our builds. Put on one zero, their energies agreed within 0.13 meV per atom in nine of ten, but about one magnetic run in fifty ended in another state."}, "notes": ["The moments are spins alone, and a site's is that within a sphere whose radius is about 0.4 of its atom's shortest bond.", "A label such as Co1 counts that element's sites, in the structure's order.", "In our tests on five chlorides and bromides, the gap in r²SCAN with a U was up to 1.5 eV too narrow. We have tested no fluoride, whose gap may be several eV too narrow."], "caution": "Some of these results are doubtful; see the notes after them.", "structure": {"cell": {"a": 8.991, "b": 6.696, "c": 7.156, "beta": 109.6}, "sites": [["Co", "2a", 0, 0, 0], ["Co", "2a", -0.0019, 0, 0.5224], ["Co", "2a", 0.3186, 0, 0.8639], ["Co", "2a", 0.3342, 0, 0.3361], ["Co", "2a", 0.6522, 0, 0.1862], ["Co", "2a", 0.6578, 0, 0.6863], ["O", "2a", 0.0906, 0, 0.8197], ["O", "2a", 0.4229, 0, 0.1558], ["F", "2a", 0.2349, 0, 0.5479], ["F", "2a", 0.5523, 0, 0.8867], ["F", "2a", 0.763, 0, 0.4827], ["F", "2a", 0.8935, 0, 0.2106], ["F", "4b", 0.1556, 0.1932, 0.1909], ["F", "4b", 0.3265, 0.3059, 0.8561], ["F", "4b", 0.4907, 0.1965, 0.516]], "relaxed_in": "r²SCAN+U (U = 2.3 eV on Co)", "starting_structure": "a calculated one from the Materials Project"}, "values": {"magnetic_order": "ferrimagnetic", "kind_of_order_is_decided_in_this_method": false, "net_moment_μB_per_formula_unit": 1.0, "magnetisation_T": 0.11, "site_moments_μB": {"Co1": 2.8, "Co2": -2.58, "Co3": -2.48, "Co4": 2.79, "Co5": -2.57, "Co6": 2.61, "O1": 0.35, "O2": 0.36, "F5": 0.07, "F6": 0.05, "F7": 0.05}, "list_of_orders": [{"order": "the ground state's order (spins opposed in none of the Co2–Co3 pairs at 3.13 Å, none of the Co4–Co6 pairs at 3.16 Å, none of the Co1–Co6 pairs at 3.17 Å, all of the Co1–Co3 pairs at 3.33 Å, all of the Co1–Co2 pairs at 3.45 Å, all of the Co3–Co6 pairs at 3.71 Å and all of the Co1–Co3 pairs at 3.71 Å)", "energy_meV_per_magnetic_atom": -58}, {"order": "spins opposed in none of the Co2–Co3 pairs at 3.13 Å, all of the Co4–Co6 pairs at 3.16 Å, all of the Co1–Co6 pairs at 3.17 Å, all of the Co1–Co3 pairs at 3.33 Å, all of the Co1–Co2 pairs at 3.45 Å, none of the Co3–Co6 pairs at 3.71 Å and all of the Co1–Co3 pairs at 3.71 Å", "energy_meV_per_magnetic_atom": -53}, {"order": "spins opposed in none of the Co2–Co3 pairs at 3.13 Å, none of the Co4–Co6 pairs at 3.16 Å, all of the Co1–Co6 pairs at 3.17 Å, all of the Co1–Co3 pairs at 3.33 Å, all of the Co1–Co2 pairs at 3.45 Å, 2/3 of the Co3–Co6 pairs at 3.71 Å and half of the Co1–Co3 pairs at 3.71 Å", "energy_meV_per_magnetic_atom": -52}, {"order": "spins opposed in all of the Co2–Co3 pairs at 3.13 Å, all of the Co4–Co6 pairs at 3.16 Å, none of the Co1–Co6 pairs at 3.17 Å, all of the Co1–Co3 pairs at 3.33 Å, none of the Co1–Co2 pairs at 3.45 Å, all of the Co3–Co6 pairs at 3.71 Å and all of the Co1–Co3 pairs at 3.71 Å", "energy_meV_per_magnetic_atom": -43}, {"order": "parallel spins", "energy_meV_per_magnetic_atom": 0}]}, "ground_state": {"method": "r²SCAN+U", "program": "dft", "energy_above_hull_meV_per_atom": 46}, "notes_on_the_results": {"notes": ["By their coarse meshes of k-points, the list's energies can be several meV off.", "Spins are parallel out to 3.23 Å, and opposed in all of the Co1–Co3 pairs at 3.32 Å and in all of the Co3–Co4 pairs at 3.33 Å.", "This is the lowest state found from 48 collinear starts. The list's distances and energies, per Co, are from rougher runs with fewer k-points, on the structure relaxed from parallel spins. With the two compared states relaxed and with the full k-points, this state lies 66 meV per Co below parallel spins. The list leaves out further states, from −52 up.", "The electrons with a U may settle in several states, and this is the lowest that a search found in this cell."]}}